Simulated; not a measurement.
{"material": "amorphous SiO₂/largely crystalline HfO₂ with an oxide layer of 50% B and 50% P", "family": "dipole layers between amorphous silica and largely crystalline hafnia", "design": {"dopant": "P", "codopant": "B", "share": 50}, "added_cations_1e14_per_cm2": {"B": 3.63, "P": 3.63}, "method": "Learned potentials made this structure. NEP89 quenched the two films, and PET-MAD relaxed them, and then, with every mass set to 25 u, melted the middle of the stack at 5000 K, held it at 3200 K for 4.5 ps, cooled it to 1400 K in 9 ps and then to 100 K, and relaxed it. r²SCAN at 500 eV (PAW, Γ point, dipole correction) then relaxed it for up to 12 steps, towards 0.12 eV/Å. Atoms tagged 0 stayed where the potentials put them, and those tagged 2 moved as one body. The undoped stacks' and crystalline oxides' values were calculated beforehand in the DFT code, with the same PAW files. A threshold shift is the vacuum step of a blank, which is the same stack with a layer of HfO₂, less this stack's. In trials with P alone, no chain of bonds joined the silica to the hafnia in 3 of 16 cells. The shift of such a cell is that of two separate faces with the oxide between them, and not of a bonded gate stack.", "check_against_measurements": "This method missed its check: for six elements, differences between mean shifts were 0.32 V off, where 0.25 was allowed and predicting no change gives 0.44. That supports a large change's direction, and not its size. The other quantities are unchecked. No measured shift was compared for B. No measured shift was compared for P.", "limits": "There is no silicon channel, gate metal or fixed charge, and the layer was put at the interface by hand. The potentials have no explicit long-range electrostatics. PET-MAD's energies favour large dipoles more than r²SCAN's do, so it probably exaggerates differences between layers. The slab's free faces can set its gap. The melt's height is fixed by an assumed volume for each oxide, which the added thickness mostly repeats.", "note": "This is one small glass. Its step scatters from glass to glass by 0.6 to 1.2 V, depending on the layer, so only the mean of many is a prediction. A state's shares are as the DFT code divides it among the atoms, and another division would give other shares.", "zero_of_the_shifts": "The blank only adds HfO₂ to HfO₂, which should shift nothing, yet its vacuum step lies 0.26 ± 0.05 V from that of the stack with no layer, for an unknown cause. So the zero of these shifts is unsure by about that much, and those from the blank were mostly more negative than the measured ones.", "threshold_shift_of_all_cells_V": {"mean": -0.343, "standard_error": 0.113, "cells": 126, "mean_from_the_stack_with_no_layer": -0.078}, "r2SCAN": {"vacuum_step_hafnia_less_silica_eV": 0.036, "slab_gap_eV": 3.961, "highest_filled_state_shares": {"O": 0.96, "Si": 0.0, "Hf": 0.04, "P": 0.0, "B": 0.0}, "lowest_empty_state_shares": {"O": 0.68, "Si": 0.3, "Hf": 0.01, "P": 0.0, "B": 0.0}, "threshold_shift_V": -1.063, "largest_force_left_eV_per_angstrom": 0.11, "dopants": {"B": {"effective_coordination_number": 2.91, "oxygen_bond_angstrom": 1.371, "share_of_its_oxygens_on_Si": 0.36, "share_of_its_oxygens_on_Hf": 0.64}, "P": {"effective_coordination_number": 3.9, "oxygen_bond_angstrom": 1.53, "share_of_its_oxygens_on_Si": 0.29, "share_of_its_oxygens_on_Hf": 0.5}}, "Si_O_Si_bridges": 42, "oxygens_on_one_Si": 12, "O_O_bonds": 0}, "structure_from_the_learned_potentials": {"cell_angstrom": [10.5, 10.5, 30.0], "elements": "O Si O Si O O O O O O Si O Si O O O O Si O Si O O O Si O O Si O O O O Si Si Si O O Si O Si O O O O O O O Si Si Si O Si O Si Si O Si O O O O Si O Si Si O O O O O O Si O O Hf O O O O O O O Hf O O Hf O O Hf Hf Hf Hf O O O O O Hf O O O O O Hf O Hf Hf Hf O Hf O Hf Hf O O O Hf O Hf Hf O O O O Hf O O O O O O Hf O O Hf O O Hf O O Hf Hf O O O O O O O O O O O O O P B O P O B O P B P O B O O", "tags": "100011000101101101011011100110011111000111001110001001111000010000000100112112122211122211122211212112212121122112112112212212222112221121122211111111111111111111111111", "positions_angstrom": [[1.469, 3.278, 10.23], [8.499, 0.38, 6.666], [6.005, 5.307, 8.258], [9.253, 5.872, 7.2], [5.616, 1.948, 12.312], [6.716, 3.426, 10.316], [2.183, 1.842, 8.446], [8.112, 10.235, 8.109], [0.698, 2.908, 6.526], [6.85, 8.737, 9.344], [9.8, 2.844, 7.373], [8.014, 6.882, 10.767], [1.008, 1.868, 9.54], [5.594, 0.103, 7.639], [1.419, 3.396, 14.663], [8.29, 1.907, 11.879], [1.512, 9.627, 8.115], [3.229, 5.775, 16.046], [10.091, 1.973, 8.71], [8.299, 7.945, 9.546], [4.17, 4.148, 9.932], [7.318, 10.379, 5.654], [6.551, 0.84, 10.098], [2.68, 4.31, 10.683], [9.225, 7.399, 13.14], [7.854, 5.862, 6.368], [1.434, 7.113, 6.351], [9.85, 10.326, 12.308], [3.004, 8.283, 10.008], [1.994, 0.681, 6.086], [9.397, 4.352, 7.739], [0.037, 9.664, 10.985], [9.593, 1.375, 12.715], [1.863, 2.88, 13.206], [6.958, 6.394, 13.354], [2.732, 6.12, 14.483], [5.011, 2.874, 6.451], [5.503, 6.865, 6.15], [4.252, 7.87, 6.158], [9.196, 1.349, 14.313], [0.899, 8.322, 11.347], [0.864, 0.476, 10.391], [9.069, 6.907, 8.464], [4.816, 9.271, 5.442], [9.392, 9.056, 10.023], [2.102, 5.857, 10.551], [4.625, 1.461, 13.537], [2.5, 8.381, 8.507], [2.096, 2.129, 6.842], [8.59, 2.023, 6.643], [2.198, 7.389, 11.085], [5.71, 4.23, 5.87], [5.738, 3.947, 9.134], [8.279, 6.442, 12.262], [5.153, 1.823, 14.986], [6.806, 2.027, 11.198], [2.594, 4.028, 12.3], [1.685, 7.072, 7.971], [0.053, 6.23, 6.233], [9.991, 10.393, 6.36], [1.025, 9.971, 6.585], [3.051, 1.775, 13.295], [6.66, 10.376, 8.821], [6.28, 5.552, 6.657], [3.852, 8.416, 7.625], [5.303, 1.534, 5.569], [3.381, 3.003, 6.416], [5.571, 2.79, 7.995], [1.128, 8.597, 5.756], [0.453, 2.256, 12.595], [5.718, 0.02, 6.016], [2.946, 6.941, 5.666], [1.085, 10.414, 20.92], [1.679, 7.693, 18.213], [6.437, 9.236, 22.738], [6.681, 5.513, 18.661], [2.915, 7.117, 16.832], [6.435, 3.99, 22.739], [5.851, 3.118, 17.44], [8.188, 3.664, 24.55], [8.187, 8.915, 24.551], [4.685, 5.104, 23.033], [4.804, 9.855, 15.974], [0.698, 7.821, 20.303], [9.844, 9.279, 20.474], [9.936, 9.238, 22.734], [1.194, 1.221, 24.498], [8.186, 10.352, 23.024], [8.081, 7.886, 14.711], [2.67, 0.847, 19.998], [6.621, 4.969, 16.45], [9.939, 1.263, 22.543], [4.688, 1.221, 24.497], [2.934, 3.991, 22.74], [2.554, 2.715, 20.28], [10.174, 0.92, 16.528], [4.688, 10.351, 23.025], [5.326, 8.044, 20.343], [1.184, 3.661, 24.558], [2.232, 4.594, 16.523], [4.775, 5.415, 16.029], [6.436, 6.514, 22.548], [2.936, 7.767, 24.129], [8.181, 5.059, 20.812], [2.936, 2.514, 24.125], [3.088, 4.611, 20.233], [9.937, 2.517, 24.126], [7.69, 6.63, 16.088], [3.419, 8.1, 20.684], [1.182, 8.914, 24.552], [1.186, 5.102, 23.032], [10.094, 6.042, 20.096], [2.929, 6.593, 19.521], [2.939, 1.268, 22.537], [8.106, 10.229, 20.935], [6.642, 6.612, 20.4], [4.682, 3.662, 24.553], [7.681, 3.85, 19.227], [5.675, 1.034, 16.861], [9.94, 3.986, 22.739], [8.179, 1.224, 24.495], [1.172, 5.108, 20.915], [1.192, 6.474, 24.501], [1.185, 10.354, 23.024], [8.51, 7.579, 20.234], [2.941, 6.517, 22.545], [2.935, 9.242, 22.743], [9.936, 6.513, 22.548], [8.188, 6.473, 24.503], [0.148, 6.452, 18.242], [6.378, 0.434, 20.229], [6.435, 1.264, 22.539], [4.688, 8.911, 24.551], [6.437, 7.765, 24.13], [9.758, 4.072, 18.913], [8.292, 3.853, 17.2], [9.937, 7.77, 24.127], [4.21, 1.69, 18.243], [4.864, 5.236, 20.958], [6.434, 2.516, 24.123], [8.188, 5.103, 23.03], [4.687, 6.471, 24.507], [2.787, 9.214, 19.222], [4.457, 0.026, 20.86], [6.509, 9.039, 14.331], [8.382, 4.823, 12.597], [0.927, 9.29, 17.103], [1.41, 0.995, 18.283], [7.036, 4.275, 14.592], [1.773, 8.526, 14.26], [0.036, 3.756, 16.54], [4.302, 7.976, 14.406], [3.112, 7.338, 12.419], [6.831, 2.296, 19.95], [2.81, 7.565, 13.93], [1.235, 3.914, 15.915], [4.582, 10.274, 13.452], [0.384, 0.069, 17.695], [6.348, 10.438, 18.367], [7.4, 5.019, 13.579], [9.018, 9.552, 15.388], [8.945, 0.552, 15.608], [9.639, 3.958, 17.526], [5.036, 9.33, 14.582], [7.667, 1.024, 16.219], [4.601, 3.022, 18.121], [9.761, 10.214, 18.683], [3.981, 4.117, 18.524]]}, "structure_after_r2SCAN": {"cell_angstrom": [10.5, 10.5, 30.0], "elements": "O Si O Si O O O O O O Si O Si O O O O Si O Si O O O Si O O Si O O O O Si Si Si O O Si O Si O O O O O O O Si Si Si O Si O Si Si O Si O O O O Si O Si Si O O O O O O Si O O Hf O O O O O O O Hf O O Hf O O Hf Hf Hf Hf O O O O O Hf O O O O O Hf O Hf Hf Hf O Hf O Hf Hf O O O Hf O Hf Hf O O O O Hf O O O O O O Hf O O Hf O O Hf O O Hf Hf O O O O O O O O O O O O O P B O P O B O P B P O B O O", "tags": "100011000101101101011011100110011111000111001110001001111000010000000100112112122211122211122211212112212121122112112112212212222112221121122211111111111111111111111111", "positions_angstrom": [[1.478, 3.326, 10.191], [8.499, 0.38, 6.666], [6.005, 5.307, 8.258], [9.253, 5.872, 7.2], [5.743, 2.023, 12.316], [6.762, 3.433, 10.275], [2.183, 1.842, 8.446], [8.112, 10.235, 8.109], [0.698, 2.908, 6.526], [6.863, 8.742, 9.351], [9.8, 2.844, 7.373], [8.029, 6.888, 10.777], [1.011, 1.891, 9.543], [5.594, 0.103, 7.639], [1.523, 3.358, 14.645], [8.403, 1.925, 11.812], [1.512, 9.627, 8.115], [3.566, 5.814, 15.999], [10.091, 1.973, 8.71], [8.313, 7.946, 9.558], [4.189, 4.156, 9.917], [7.318, 10.379, 5.654], [6.585, 0.846, 10.096], [2.706, 4.326, 10.678], [9.436, 7.356, 13.047], [7.854, 5.862, 6.368], [1.434, 7.113, 6.351], [9.893, 10.324, 12.314], [3.048, 8.297, 9.988], [1.994, 0.681, 6.086], [9.397, 4.352, 7.739], [0.073, 9.669, 10.987], [9.687, 1.394, 12.689], [1.978, 2.844, 13.197], [7.172, 6.386, 13.418], [3.058, 6.177, 14.438], [5.011, 2.874, 6.451], [5.503, 6.865, 6.15], [4.252, 7.87, 6.158], [9.313, 1.42, 14.282], [0.977, 8.358, 11.353], [0.875, 0.49, 10.377], [9.069, 6.907, 8.464], [4.816, 9.271, 5.442], [9.427, 9.04, 10.032], [2.161, 5.888, 10.601], [4.768, 1.511, 13.542], [2.5, 8.381, 8.507], [2.096, 2.129, 6.842], [8.59, 2.023, 6.643], [2.281, 7.428, 11.11], [5.71, 4.23, 5.87], [5.738, 3.947, 9.134], [8.401, 6.417, 12.245], [5.269, 1.889, 14.993], [6.896, 2.05, 11.174], [2.668, 4.0, 12.275], [1.685, 7.072, 7.971], [0.053, 6.23, 6.233], [9.991, 10.393, 6.36], [1.025, 9.971, 6.585], [3.184, 1.757, 13.274], [6.66, 10.376, 8.821], [6.28, 5.552, 6.657], [3.852, 8.416, 7.625], [5.303, 1.534, 5.569], [3.381, 3.003, 6.416], [5.571, 2.79, 7.995], [1.128, 8.597, 5.756], [0.58, 2.223, 12.558], [5.718, 0.02, 6.016], [2.946, 6.941, 5.666], [1.463, 10.663, 20.896], [2.044, 7.882, 18.2], [6.819, 9.523, 22.738], [7.04, 5.689, 18.676], [3.158, 7.12, 16.801], [6.817, 4.276, 22.739], [6.116, 3.256, 17.357], [8.57, 3.95, 24.55], [8.569, 9.202, 24.55], [5.067, 5.391, 23.032], [5.273, 9.875, 15.927], [1.068, 8.075, 20.262], [10.215, 9.533, 20.486], [10.318, 9.524, 22.734], [1.576, 1.508, 24.497], [8.568, 10.639, 23.024], [8.391, 7.96, 14.656], [3.011, 1.116, 19.922], [6.95, 5.099, 16.504], [10.321, 1.55, 22.543], [5.07, 1.508, 24.497], [3.316, 4.277, 22.74], [2.886, 2.977, 20.237], [10.44, 1.045, 16.456], [5.07, 10.638, 23.025], [5.686, 8.3, 20.362], [1.566, 3.948, 24.557], [2.689, 4.508, 16.351], [5.139, 5.587, 15.99], [6.818, 6.8, 22.548], [3.318, 8.054, 24.129], [8.545, 5.317, 20.842], [3.318, 2.801, 24.124], [3.464, 4.87, 20.237], [10.319, 2.804, 24.125], [8.01, 6.761, 16.061], [3.768, 8.41, 20.676], [1.564, 9.201, 24.551], [1.568, 5.389, 23.032], [10.46, 6.295, 20.11], [3.306, 6.86, 19.534], [3.321, 1.554, 22.537], [8.487, 10.504, 20.924], [6.993, 6.863, 20.403], [5.064, 3.948, 24.553], [8.066, 4.075, 19.309], [5.915, 1.16, 16.866], [10.322, 4.273, 22.738], [8.561, 1.511, 24.494], [1.554, 5.387, 20.915], [1.574, 6.761, 24.501], [1.567, 10.64, 23.024], [8.868, 7.82, 20.242], [3.323, 6.804, 22.545], [3.317, 9.529, 22.742], [10.318, 6.8, 22.547], [8.57, 6.76, 24.503], [0.502, 6.659, 18.246], [6.722, 0.661, 20.258], [6.817, 1.551, 22.538], [5.07, 9.198, 24.55], [6.819, 8.052, 24.129], [10.136, 4.277, 18.975], [8.648, 4.028, 17.274], [10.319, 8.056, 24.126], [4.453, 1.903, 18.219], [5.253, 5.486, 20.95], [6.816, 2.803, 24.122], [8.57, 5.39, 23.03], [5.069, 6.758, 24.507], [3.148, 9.458, 19.162], [4.788, 0.277, 20.85], [6.811, 9.059, 14.13], [8.511, 4.798, 12.545], [1.272, 9.482, 17.076], [1.693, 1.231, 18.211], [7.366, 4.285, 14.682], [2.053, 8.581, 14.295], [0.41, 3.938, 16.628], [4.59, 8.049, 14.334], [3.274, 7.431, 12.382], [7.132, 2.522, 19.917], [3.088, 7.634, 13.92], [1.547, 3.939, 15.887], [4.83, 10.335, 13.433], [0.699, 0.253, 17.653], [6.579, 10.636, 18.407], [7.625, 5.008, 13.626], [9.227, 9.65, 15.401], [9.166, 0.653, 15.614], [10.0, 4.131, 17.598], [5.372, 9.381, 14.511], [7.911, 1.134, 16.264], [4.894, 3.225, 18.08], [10.092, 10.399, 18.655], [4.343, 4.35, 18.516]]}, "run_times": ["melt and quench of 2 cells with the learned potential PET-MAD, 64 runs (168 atoms): 2,124 to 6,098 s each on 4 vCPUs (AMD EPYC, Intel Xeon).", "r²SCAN relaxation, 128 runs (168 atoms): 118 to 1,279 s each on 16 vCPUs (AMD EPYC, Intel Xeon).", "HSE06 single point, 4 runs (168 atoms): 417 to 1,063 s each on 16 vCPUs (AMD EPYC, Intel Xeon)."]}